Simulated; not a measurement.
{"formula": "Sr2CeS4", "space_group": "Pbam", "property": "Bader charges", "method": {"name": "r²SCAN+rVV10, with Bader's analysis of the density", "program": "our DFT code", "known_error": "In our tests on over 100 crystals, our DFT code's and VASP's mean charges of an element differed by 0.01 e in the median, and by about 0.3 e at most, in perchlorates, where our DFT code's match a calculation with all the electrons."}, "notes": ["Sites are numbered by element in the order of the structure's list, and are given only where an element's atoms differ by 0.05 e or more.", "A Bader charge is not an oxidation state: in a salt it's usually smaller, and in an alloy it also counts how the atoms share the space.", "Our own script averages the atoms' charges, and gives any maximum of the density on a bond between two like atoms of a non-metal or metalloid to those atoms.", "The remaining notes are on the crystal's structure and ground state.", "r²SCAN leaves the 4f electron of trivalent Ce at the Fermi level, which can make an insulator a metal. A partly filled 4f shell has several states in r²SCAN, and a calculation can end in one that is up to 0.1 eV per atom above the lowest.", "The gap in r²SCAN+rVV10 is typically 20 to 30% too narrow, by our tests."], "caution": "The crystal's structure or ground state is in some doubt; see the notes after the results.", "values": {"mean_charges_e": {"Sr": 1.54, "Ce": 1.99, "S": -1.27}, "charges_of_unlike_sites_e": {"S1": -1.24, "S2": -1.29}, "mean_basin_volumes_Å3": {"Sr": 19.1, "Ce": 18.6, "S": 32.4}}, "structure": {"cell": {"a": 7.352, "b": 11.97, "c": 4.243}, "sites": [["Sr", "4g", 0.0842, 0.3166, 0], ["Ce", "2b", 0, 0, 0.5], ["S", "4g", 0.2316, 0.0482, 0], ["S", "4h", 0.1358, 0.7937, 0.5]], "relaxed_in": "r²SCAN+rVV10", "starting_structure": "a calculated one from the Alexandria database"}, "ground_state": {"method": "r²SCAN+rVV10", "program": "our DFT code", "energy_above_hull_meV_per_atom": 22, "magnetic_order": "none"}, "notes_on_the_results": {"notes": ["The remaining notes are on the crystal's structure and ground state.", "Its Ce comes out tetravalent, with no moment, which is doubtful in a compound without N, O, F or Cl: in our tests Ce was trivalent in all 30 such compounds that had a gap and a measured structure, though most of their formulas ask for that. So the real crystal, if it exists, may have moments on Ce, and then a narrower gap or none, whatever the method's usual error."]}, "run_times": {"this_property": ["Our DFT code, r²SCAN+rVV10 single point with Bader charges (14 atoms, 120 k-points): 75 s on 4 vCPUs (Intel Xeon)."]}}